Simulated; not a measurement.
{"formula": "Ba3As2P4O16", "space_group": "C2/c", "property": "point defect", "of": {"defect": "interstitial H"}, "method": {"name": "HSE06 supercell at one k-point, with the atoms held where r²SCAN left them after a search in PBEsol, and corrected for its size", "program": "VASP 6.6.1, with our DFT code for the band gap and the permittivities, and pydefect 0.10.1 for the correction", "known_error": "Hydrogen's levels were 0.09 eV from measured ones on average in eight semiconductors, though in wide gaps it came out deep where a shallow state is also seen."}, "notes": ["Charges from +1 to −3 were calculated, in a supercell of 100 atoms whose images lie 11.2 Å apart. There, at one mean-value k-point, away from Γ, VASP relaxed 17 defect structures with PBEsol, and then, with r²SCAN, the best at each charge that the defect held. A relaxation stops, often at its first step in the second functional, once it is predicted to gain under 4 meV more in the first or 8 meV in the second, and that gain is counted. One that runs out of steps may have up to 50 meV left. The size correction (after Kumagai and Oba) uses a static permittivity of 7.0 to 10.0 by axis.", "The study in r²SCAN has these doubts. A charge more negative than −1 would be unusual for this defect, and isn't counted. Its last electrons may be trapped on the host's atoms beside it. Whether a charge more negative than −1 is stable isn't known, since that turns on an energy that this method can't give. The hybrid ran only on its structures, so a level beside a charge of −2 isn't settled here either.", "Only its likeliest places were calculated, so a lower one may have been missed. Only the nearest neighbours are listed, so longer bonds may be left out.", "The remaining notes are on the crystal's structure and ground state.", "The gap in r²SCAN is typically 20 to 30% too narrow, by our tests."], "caution": "Some of these results are doubtful; see the notes after them.", "structure": {"cell": {"a": 20.761, "b": 8.51, "c": 8.934, "beta": 107.73}, "sites": [["Ba", "4e", 0, 0.0321, 0.25], ["Ba", "8f", 0.2125, 0.0695, 0.7742], ["As", "8f", 0.0946, 0.4818, 0.6779], ["P", "8f", 0.1185, 0.2011, 0.0099], ["P", "8f", 0.1413, 0.3057, 0.4436], ["O", "8f", 0.0657, 0.2972, 0.3834], ["O", "8f", 0.0838, 0.07, 0.072], ["O", "8f", 0.0844, 0.3641, 0.0389], ["O", "8f", 0.1027, 0.1924, 0.8319], ["O", "8f", 0.163, 0.381, 0.6169], ["O", "8f", 0.1647, 0.4337, 0.339], ["O", "8f", 0.1823, 0.1588, 0.4561], ["O", "8f", 0.1945, 0.2054, 0.0928]], "relaxed_in": "r²SCAN", "starting_structure": "a guess, made by putting other elements into another crystal's structure, and relaxing or resizing it with learned potentials"}, "values": {"host_band_gap_eV": 6.17, "stable_charges": [1, -1], "further_charges_may_be_stable": true, "transition_levels": [{"charges": "+1/-1", "above_valence_band_eV": 3.52, "below_conduction_band_eV": 2.65}]}, "ground_state": {"method": "r²SCAN", "program": "our DFT code", "energy_above_hull_meV_per_atom": 0, "magnetic_order": "none"}, "notes_on_the_results": {"notes": ["VASP then ran HSE06 on five of the defect's structures and on the perfect cell, with the atoms held. Those are the states that were stable in r²SCAN or might become so, and the hybrid hasn't tested any other charge. The valence-band top is the perfect cell's highest level, moved by r²SCAN's step from its k-point to the true top, and the gap of 6.2 eV is HSE06's by our DFT code.", "As the Fermi level rises through the gap, the defect's charge seems to go from +1 to −1, then −2, then −3. (+1/−1) lies 3.52 eV above the valence-band top and 2.65 eV below the conduction-band bottom. It takes more than one electron at once (negative U), and there the charge 0 lies 0.79 eV higher. (−1/−2) isn't settled, and came out 4.73 eV above the valence-band top and 1.44 eV below the conduction-band bottom. (−2/−3) isn't settled, and came out 5.41 eV above the valence-band top and 0.76 eV below the conduction-band bottom.", "Counting from the valence-band top, the study from r²SCAN's energies, in the same gap, has (+1/−1) at 3.45 eV; (−1/−2) at 4.64 eV; (−2/−3) at 5.44 eV. Not all of that study's levels are settled.", "At a charge of +1, it has 1 O at 1.04 Å. At a charge of −1, it has 1 As at 1.52 Å. At a charge of −2, with one unpaired electron and 73% of the atoms' spin on one As, it has 1 As at 1.51 Å. At a charge of −3, it has 1 As at 1.54 Å, and one As atom has moved 1.2 Å towards it.", "HSE06 often makes so wide a gap too narrow, by a few tenths of an eV or, in the widest, by over 2 eV, so levels may lie further from one edge or both than is given, and one just inside the true gap may be missed."]}, "run_times": {"this_property": ["Our DFT code, r²SCAN single point (50 atoms, 15 k-points): 16 s on 16 vCPUs (Intel Xeon).", "Our DFT code, HSE06 single point with band energies (50 atoms, 9 k-points, bands at 3 k-points): 8.6 min on 16 vCPUs (Intel Xeon).", "Our DFT code, r²SCAN single point with band energies (50 atoms, 36 k-points, bands at 4 k-points): 11 s on 16 vCPUs (AMD EPYC).", "Our DFT code, r²SCAN DFPT Γ-point phonons, permittivity and Born charges with their ground state (50 atoms, 15 k-points, further k-points of its own for the field's response): 4.7 min on 16 vCPUs (Intel Xeon).", "pydefect, finite-size charge corrections, 25 runs: 2 to 4 s each on 4 vCPUs (AMD EPYC), summing to 62 s.", "Its runs, timed or not, include those on the perfect crystal, and the semilocal search for the defect's structures."]}}